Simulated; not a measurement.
{"material": "amorphous Y₆₄Zr₃₆ oxide", "family": "amorphous high-κ oxides", "design": {"base": "Y", "second": "Zr", "second_percent": 36, "third": null, "third_percent": 0, "fourth": null, "fourth_percent": 0, "nitrogen": 0}, "nominal_atomic_percent": {"O": 62.69, "Y": 23.88, "Zr": 13.43}, "method": "The learned potential PET-MAD-S 1.6 cooled 6 melts of about 100 atoms (starting temperature 3900 to 4500 K) at 86 to 290 K/ps, with its pressure corrected to DFT's, to 45% of their starting temperature, and then to 300 K in a few ps. r²SCAN+rVV10 then relaxed each glass's atoms and volume at 0 K. Springs kept the hot anions from pairing. So fast a quench leaves more disorder than a real glass has, and the composition may really crystallise or unmix. VASP then calculated the cells in r²SCAN+rVV10 at one k-point, without spin. A cell counts as relaxed if no force is over 0.15 eV/Å. A learned potential proposes how the ions follow a strain or a field, and directions in which it slides are pinned. That can leave one cell's modulus a fifth too high. The moduli are Voigt's averages, an upper bound. Neighbours are counted within 1.32 times the cation's usual distance to its three nearest anions, and their means are over the cations. The mean bond length averages each kind of bond's median. The formation energy is from the elements' crystals and molecules, whose runs had their own cutoff and k-meshes, with no correction. The electrons' responses are plain r²SCAN's. The spectrum is of independent electrons on a finer mesh, with the empty bands raised by HSE06's shift. Tauc's line is fitted where α is 30,000 to 200,000 per cm, and no gap is given where it ends well below the cells' lowest transitions. The index is at 633 nm, from ε∞ in a finite field, with that spectrum's dispersion.", "check_against_measurements": {"summary": "Against measurements on dense films and bulk glasses of oxides and oxynitrides, this method's mean error, and its root-mean-square error in a change, were: density 1% low and 5% (45 cases); Young's modulus 18% low and 21% (29 cases); index 1% high and 3% (34 cases); dielectric constant κ 3% low and 37% (76 cases); Tauc gap 13% low and 23% (31 cases, and 1 with no value). Over amorphous materials of all sorts, they were 1% high and 2% for 50 bond lengths, and 1% high and 13% for 53 coordination numbers. No formation energy or thermal conductivity was compared.", "properties": {"density": {"bar": "met", "least_change_taken_as_resolved": "12%"}, "Young's modulus": {"bar": "missed, with an error in a change of 21% (23% among films), against a bar of 11% and 64% for predicting no change", "least_change_taken_as_resolved": "26%"}, "refractive index": {"bar": "missed, with an error in a change of 4.1% among films, against a bar of 3.5% and 19% for predicting no change", "least_change_taken_as_resolved": "7%"}, "dielectric constant κ": {"bar": "missed, with an error in a change of 37% (45% among films), against a bar of 15% and 90% for predicting no change", "least_change_taken_as_resolved": "57%"}, "Tauc gap": {"bar": "missed, with an error in a change of 23%, against a bar of 9% and 39% for predicting no change", "least_change_taken_as_resolved": "26%"}, "mean bond length": {"bar": "missed, with an error in a change of 2.7% among films, against a bar of 2% and 22% for predicting no change", "least_change_taken_as_resolved": "4%"}, "mean coordination number": {"bar": "missed, with an error in a change of 13% (15% among films), against a bar of 10% and 69% for predicting no change", "least_change_taken_as_resolved": "17%"}}}, "known_limit": "In the comparison with measurements, five of nine films with much La or Zr had a calculated κ of 1.6 to 1.8 times the measured one, though two of LaLuO₃ had a third too little. So a rise in κ that comes from adding either may not be real.", "density_g_per_cm3": {"mean": 5.288, "standard_error": 0.04, "cells": 6}, "youngs_modulus_gpa": {"mean": 123.272, "standard_error": 5.146, "cells": 5}, "refractive_index": {"mean": 2.062, "standard_error": 0.004, "cells": 4}, "static_dielectric_constant": {"mean": 21.698, "standard_error": 1.016, "cells": 4}, "tauc_gap_ev": {"mean": 5.295, "standard_error": 0.058, "cells": 4}, "mean_coordination": {"mean": 6.311, "standard_error": 0.043, "cells": 6}, "mean_bond_length_angstrom": {"mean": 2.235, "standard_error": 0.004, "cells": 6}, "formation_energy_ev_per_atom": {"mean": -3.784, "standard_error": 0.008, "cells": 6}, "reuss_lower_bound_on_youngs_modulus_gpa": 108.412, "neighbours": {"O": {"Y": {"number": 2.45, "median_distance_angstrom": 2.3}, "Zr": {"number": 1.307, "median_distance_angstrom": 2.113}}, "Y": {"O": {"number": 6.431, "median_distance_angstrom": 2.3}}, "Zr": {"O": {"number": 6.099, "median_distance_angstrom": 2.113}}}, "spectrum": {"note": "Near and below the gap it includes the defect states that so fast a quench leaves.", "photon_energy_ev": [4.3, 4.8, 5.3, 5.8, 6.3, 6.8, 7.3, 7.8, 8.3], "epsilon_2": [0.0, 0.001, 0.048, 0.402, 1.458, 2.927, 4.059, 4.824, 5.234]}, "notes_on_the_results": {"remarks": ["1 of the 6 melts showed Bragg peaks at first, and ended amorphous only when cooled again, faster.", "Cell 2 gave no elastic constants. They came out unstable, which this method's noise can cause.", "HSE06's highest filled and lowest empty levels at Γ, which may be a defect's, lie 5.09, 5.12, 5.06, 4.85 eV apart in the cells. It puts the six levels on each side of the gap 1.10 eV further apart, on average, than r²SCAN does.", "Tauc's line is fitted to the cells' mean r²SCAN spectrum of independent electrons, raised by that much, where α is 30,000 to 200,000 cm⁻¹. α first reaches 10,000 cm⁻¹ at 5.45 eV and 100,000 cm⁻¹ at 6.05 eV.", "The cells' own indices are 2.066, 2.070, 2.057, 2.056, and those cells' mean density is 5.304 g/cm³."]}, "run_times": ["melt and quench on the learned potential PET-MAD-S 1.6 (with VASP's single points, to correct its pressure), 6 runs (99 to 102 atoms): 6,467 to 18,135 s each on 4 vCPUs (AMD EPYC).", "r²SCAN+rVV10 relaxation in VASP, 6 runs (99 to 102 atoms): 412 to 1,031 s each on 16 vCPUs (AMD EPYC, Intel Xeon).", "r²SCAN response to a field in VASP, 4 runs (99 to 102 atoms): 1,726 to 3,500 s each on 16 vCPUs (AMD EPYC).", "r²SCAN+rVV10 force constants in VASP, 4 runs (99 to 102 atoms): 616 to 1,009 s each on 16 vCPUs (AMD EPYC).", "r²SCAN+rVV10 elastic constants in VASP, 5 runs (99 to 102 atoms): 948 to 1,249 s each on 16 vCPUs (AMD EPYC).", "HSE06 levels in VASP, 4 runs (99 to 102 atoms): 223 to 540 s each on 16 vCPUs (AMD EPYC, Intel Xeon).", "r²SCAN optical spectrum in VASP, 4 runs (99 to 102 atoms): 659 to 1,507 s each on 16 vCPUs (AMD EPYC).", "r²SCAN+rVV10 elastic constants in VASP, with no result: 1,279 s on 16 vCPUs (AMD EPYC)."]}